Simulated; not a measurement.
{"formula": "RuOsSb4", "space_group": "P2/m", "property": "effective masses", "method": {"name": "r²SCAN without spin–orbit coupling or phonons, as the bare bands' conductivity masses, averaged over each edge's carriers at 300 K", "program": "The DFT code and BoltzTraP2 26.3.1", "known_error": "We have no test on the edges of a gap that may lie between d levels, whose masses depend strongly on the functional."}, "notes": ["A carrier's mass is the harmonic mean over directions.", "The distance to the next band is the least at one k-point, among the states within 0.1 eV of the edge.", "Spin–orbit coupling on its heavy atoms can change the masses markedly.", "Coordinates of k are in the reciprocal axes of the conventional cell."], "caution": "Some of these results are doubtful; see the notes after them.", "structure": {"cell": {"a": 5.972, "b": 3.229, "c": 6.719, "beta": 90.07}, "sites": [["Ru", "1a", 0, 0, 0], ["Os", "1h", 0.5, 0.5, 0.5], ["Sb", "2m", 0.1819, 0, 0.6416], ["Sb", "2n", 0.3174, 0.5, 0.1408]], "relaxed_in": "r²SCAN", "starting_structure": "a calculated one from the Open Quantum Materials Database"}, "values": {"electron_mass_mₑ": 0.74, "electron_masses_by_direction_mₑ": {"at 7° from the normal to the bc plane": 0.51, "along b": 0.66, "at 7° from c": 1.7}, "electron_density_of_states_mass_mₑ": 1.3, "effective_density_of_conduction_states_at_300_K_per_cm3": 3.9e+19, "conduction_bottom_at": "near k = (0, 0.28, 0)", "distance_to_the_next_conduction_band_eV": 0.59, "hole_mass_mₑ": 0.43, "hole_masses_by_direction_mₑ": {"at 17° from [10−1]": 0.34, "at 24° from the normal to the bc plane": 0.37, "along b": 0.72}, "hole_density_of_states_mass_mₑ": 0.43, "effective_density_of_valence_states_at_300_K_per_cm3": 7e+18, "valence_top_at": "zone-boundary point k = (0.5, 0.5, −0.5)", "distance_to_the_next_valence_band_eV": 0.07}, "ground_state": {"method": "r²SCAN", "program": "dft", "energy_above_hull_meV_per_atom": 0, "magnetic_order": "none"}, "notes_on_the_results": {"notes": ["The gap of these bands, 0.27 eV, is well under HSE06's with spin–orbit coupling, 0.63, but HSE06 can overstate the gaps of such compounds, so either may be the nearer.", "The remaining notes are on the crystal's structure and ground state.", "In r²SCAN, a gap as narrow as this crystal's is often half the real one, or less."]}, "run_times": {"this_property": ["r²SCAN single point with band energies, 2 runs (6 atoms, 168 k-points): 8 s (bands at 1 k-point) and 26 s (bands at 114 k-points) on 4 vCPUs (Intel Xeon).", "r²SCAN single point with band energies, 4 runs (6 atoms, 168 k-points): from 6 s (bands at 320 k-points) to 13 s (bands at 289 k-points) on 16 vCPUs, summing to 37 s.", "BoltzTraP2, band interpolation and Boltzmann transport (6 atoms, 3 bands, 628 irreducible k-points): 12 s on 4 vCPUs (AMD EPYC).", "Together these used 13 vCPU-minutes."]}}